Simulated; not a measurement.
{"formula": "BaPuF6", "space_group": "R-3m", "property": "Bader charges", "method": {"name": "r²SCAN+U (U = 1 eV on Pu), with Bader's analysis of the density", "program": "our DFT code", "known_error": "In our tests on over 100 crystals, our DFT code's and VASP's mean charges of an element differed by 0.01 e in the median, and by about 0.3 e at most, in perchlorates, where our DFT code's match a calculation with all the electrons."}, "notes": ["A Bader charge is not an oxidation state: in a salt it's usually smaller, and in an alloy it also counts how the atoms share the space.", "Our own script averages the atoms' charges, and gives any maximum of the density on a bond between two like atoms of a non-metal or metalloid to those atoms.", "The values leave out spin–orbit coupling.", "The remaining notes are on the crystal's structure and ground state.", "An order of f orbitals can distort a crystal far more here than it really does.", "r²SCAN+U can choose the wrong magnetic order, or give one to a crystal that really has none."], "caution": "The crystal's structure or ground state is in some doubt; see the notes after the results.", "values": {"mean_charges_e": {"Ba": 1.78, "Pu": 2.78, "F": -0.76}, "mean_basin_volumes_Å3": {"Ba": 26.6, "Pu": 16.6, "F": 18.5}}, "structure": {"cell": {"a": 6.591, "c": 17.151}, "sites": [["Ba", "3a", 0, 0, 0], ["Pu", "3b", 0, 0, 0.5], ["F", "18h", 0.1509, 0.8491, 0.5765]], "relaxed_in": "r²SCAN+U (U = 1 eV on Pu)", "starting_structure": "a calculated one from the Alexandria database"}, "ground_state": {"method": "r²SCAN+U", "program": "our DFT code", "energy_above_hull_meV_per_atom": 108, "magnetic_order": "ferromagnetic", "kind_of_order_is_decided_in_this_method": false}, "notes_on_the_results": {"notes": ["The basins leave out 28% of the cell, where the density is under 0.001 electrons per bohr³.", "The remaining notes are on the crystal's structure and ground state.", "The crystal's relaxation began in space group Fm-3m with 8 atoms in the primitive cell, and didn't keep that symmetry.", "The crystal lies 108 meV per atom above another structure of this formula, one from our own calculations in space group Cmme.", "The ground state's moments on plutonium are the spins alone, without the orbital moments that spin–orbit coupling brings. The real moments on plutonium, and their order, may be quite different, or they may vanish.", "The magnetic order is undecided, since the lowest states are too close to rank with confidence."]}, "run_times": {"this_property": ["Our DFT code, r²SCAN+U single point with Bader charges (8 atoms, 256 k-points, spin-polarised): 62 s on 4 vCPUs (Intel Xeon)."]}}